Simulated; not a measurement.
{"formula": "Nb2Ni2Zn", "space_group": "P4/mbm", "property": "electric field gradients and quadrupole couplings", "method": {"name": "r²SCAN", "program": "our DFT code", "known_error": "In our tests on 74 crystals, 83 quadrupole couplings of various elements lay typically 10% from the measured ones, and within 25% four times in five, though small ones can be far off."}, "notes": ["The gradients are for atoms at rest. Vzz is the tensor's principal value of largest size. A coupling is the size of eQVzz/h, for the isotope's tabulated quadrupole moment Q (Stone, IAEA, INDC(NDS)-0833, 2021).", "The gradient at Ni is less sure than the known error says. In our repeats of gradients over 0.3 × 10²¹ V/m² that passed our other checks, our DFT code's and VASP's sizes differed by over a quarter at 17 of 48 sites of Ni and 12 of 44 of Ir, against 4% of all others."], "caution": "Some of these results are doubtful; see the notes after them.", "structure": {"cell": {"a": 6.732, "c": 3.17}, "sites": [["Nb", "4g", 0.1765, 0.6765, 0], ["Ni", "4h", 0.3747, 0.8747, 0.5], ["Zn", "2b", 0, 0, 0.5]], "relaxed_in": "r²SCAN", "starting_structure": "a calculated one from the Alexandria database"}, "values": {"sites": {"Nb": {"Vzz_1e21_V_per_m2": 5.86, "asymmetry": 0.42, "Vzz_axis": "at right angles to c", "isotope": "93Nb", "quadrupole_coupling_size_MHz": 45.3, "highest_NQR_line_MHz": 7.44}, "Ni": {"Vzz_1e21_V_per_m2": 3.84, "asymmetry": 0.23, "isotope": "61Ni", "quadrupole_coupling_size_MHz": 15.0, "highest_NQR_line_MHz": 7.59}, "Zn": {"Vzz_1e21_V_per_m2": 3.76, "asymmetry": 0.0, "isotope": "67Zn", "quadrupole_coupling_size_MHz": 11.1, "highest_NQR_line_MHz": 3.32}}}, "ground_state": {"method": "r²SCAN", "program": "our DFT code", "energy_above_hull_meV_per_atom": 75, "magnetic_order": "none"}, "notes_on_the_results": {"notes": ["By Löwdin's projections, Nb's d orbitals hold 4.59 electrons, and dxy + dx²−y² − (dxz + dyz)/2 − dz² is −0.10, with z along the axis of Vzz. These counts move charge from anions to cations, so they compare only between sites with like neighbours, and to about 0.03 electron. A positive imbalance makes Vzz more positive, but uneven p orbitals, which aren't counted, often outweigh it.", "At Ni and Zn, a coarser mesh of k-points may change the gradient by up to a quarter, or by 0.04 × 10²¹ V/m² where it is small."]}, "run_times": {"this_property": ["Our DFT code, r²SCAN single point with electric field gradients (10 atoms, 2,592 k-points): 22 s on 16 vCPUs (AMD EPYC).", "Our DFT code, r²SCAN single point with electric field gradients (10 atoms, 1,274 k-points): 59 s on 4 vCPUs (Intel Xeon).", "Our DFT code, r²SCAN single point (10 atoms, 648 k-points): 22 s on 4 vCPUs (AMD EPYC).", "Together these used 11 vCPU-minutes."]}}